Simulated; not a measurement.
{"formula": "La2NiMnO6", "space_group": "P2_1/c", "property": "surface energy and band edges", "of": {"face": "(1 1 1)", "termination": "2 O, with 2 O at 0.11 Å and O at 0.89 Å beneath it as cut"}, "method": {"name": "r²SCAN+U (U = 2.4 eV on Ni and 1.7 eV on Mn) on a slab, with HSE06 for the band edges that are marked so", "program": "dft", "known_error": "Magnets with a gap are untested, and on ten faces of other crystals ionisation energies were on average 0.8 eV too low in r²SCAN and 0.4 eV off in HSE06, and up to 1.7 and 1.1 too low. No slab in those tests had a U."}, "notes": ["The slab was started in the crystal's magnetic order, and no other was tried at the face.", "The band edges are the crystal's own, and leave out the face's states in the gap.", "The moments are sizes, for each element's outermost atoms, however deep those lie. Each is within a sphere whose radius is about 0.4 of its atom's shortest bond, so a change in that bond at the face changes the value by that alone.", "The cut breaks 16.5 La–O (2.46 to 2.93 Å), 4.7 Mn–O (1.91 Å) and 4.7 Ni–O (2.03 to 2.04 Å) bonds per nm², for the two new faces together.", "With a U, the d or f electrons at a face may have several states, and no other was sought.", "The slab is bare and stoichiometric. A learned potential (PET-OMat) chose its cut and starting positions, from which r²SCAN+U relaxed it, with its middle held. A reconstruction may have been missed.", "The remaining notes are on the crystal's structure and ground state.", "In our tests on oxides, the gap in r²SCAN with a U missed measured ones by 0.5 eV on average, and was about as often too wide as too narrow.", "r²SCAN+U can choose the wrong magnetic order, or give one to a crystal that really has none."], "values": {"surface_energy_J_per_m2": 1.35, "ionisation_energy_eV": 6.04, "electron_affinity_eV": 4.26, "ionisation_energy_hse06_eV": 6.57, "electron_affinity_hse06_eV": 3.88, "gap_at_face_eV": 1.32, "filled_surface_states_above_valence_top_eV": 0.12, "empty_surface_states_below_conduction_bottom_eV": 0.35, "tensile_surface_stress_averaged_over_directions_N_per_m": 1.1, "outer_atoms_move_out_from_slab_middle_A": {"O": -0.25}, "moment_within_spheres_of_topmost_atoms_μB": {"Ni": 1.62, "Mn": 2.61}, "their_moment_within_spheres_in_the_crystal_μB": {"Ni": 1.64, "Mn": 2.73}}, "structure": {"cell": {"a": 5.51, "b": 5.472, "c": 9.492, "beta": 125.33}, "sites": [["La", "4e", 0.2546, 0.0223, 0.7498], ["Ni", "2a", 0, 0, 0], ["Mn", "2d", 0.5, 0, 0.5], ["O", "4e", 0.1911, 0.0081, 0.2585], ["O", "4e", 0.2708, 0.7181, 0.036], ["O", "4e", 0.3199, 0.2324, 0.0362]], "relaxed_in": "r²SCAN+U (U = 2.4 eV on Ni and 1.7 eV on Mn)", "starting_structure": "a calculated one from the Materials Project", "slab": {"atoms": 120, "thickness_A": 16.5, "surface_cell": {"a": 7.77, "b": 10.96, "gamma": 90.2}}}, "ground_state": {"method": "r²SCAN+U", "program": "dft", "energy_above_hull_meV_per_atom": 0, "magnetic_order": "ferromagnetic"}, "run_times": {"this_property": ["The learned potential PET-OMat, first guess at the structure, which DFT may not use (20 atoms): 8 s on 4 vCPUs (AMD EPYC).", "The learned potential PET-OMat, screening and relaxations of candidate slabs, 3 runs (at most 96 atoms): from 63 s (1 face) to 6.2 min (14 faces) on 16 vCPUs, summing to 8.3 min.", "r²SCAN+U relaxation in a fixed cell, 6 runs (spin-polarised, cell with vacuum): from 38 s (40 atoms, 9 k-points, 6 steps) to 3.2 min (120 atoms, 6 k-points, 5 steps) on 16 vCPUs, summing to 8.6 min.", "r²SCAN+U single point, 11 runs (spin-polarised): from 10 s (20 atoms, 60 k-points) to 1.9 min (60 atoms, 12 k-points, cell with vacuum) on 16 vCPUs, summing to 8.3 min.", "r²SCAN+U single point (20 atoms, 54 k-points, spin-polarised): 26 s on 4 vCPUs (AMD EPYC).", "r²SCAN+U single point with band energies, 3 runs (spin-polarised, cell with vacuum): from 1.8 min (60 atoms, 12 k-points, bands at 22 k-points) to 3.1 min (120 atoms, 6 k-points, bands at 17 k-points) on 16 vCPUs (AMD EPYC), summing to 6.9 min.", "r²SCAN+U single point with band energies (20 atoms, 32 k-points, bands at 1 k-point, spin-polarised): 19 s on 4 vCPUs (AMD EPYC).", "HSE06 single point with band energies (20 atoms, 32 k-points, bands at 3 k-points, spin-polarised): 54 s on 16 vCPUs (AMD EPYC).", "HSE06 single point, 3 runs (spin-polarised, cell with vacuum): from 3.6 min (40 atoms, 6 k-points) to 6.1 min (80 atoms, 4 k-points) on 16 vCPUs, summing to 15 min.", "Together these used 13 vCPU-hours.", "These runs were for 3 cuts of its faces together."]}}